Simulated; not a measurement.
{"formula": "Na3La2UTe6", "space_group": "C2/m", "property": "electric field gradients and quadrupole couplings", "method": {"name": "r²SCAN+rVV10", "program": "dft", "known_error": "In our tests on 74 crystals, none a known magnet or with a U, 83 quadrupole couplings lay typically 10% from the measured ones, but small ones can be far off, and in four salts with nearly degenerate d orbitals Fe's Mössbauer splittings were mostly 1.6 to 3 times too large."}, "notes": ["The gradients are for atoms at rest. Vzz is the tensor's principal value of largest size. A coupling is the size of eQVzz/h, for the isotope's tabulated quadrupole moment Q (Stone, IAEA, INDC(NDS)-0833, 2021). A site's number counts its element's sites in the structure's order.", "Spin–orbit coupling is left out, which can move the gradients at and beside U and Te. In our tests it moved some heavy elements' by next to nothing, and Bi's in Bi₂Se₃ by over half.", "The gradients are those of the magnetic state, whose order, uneven filling of the orbitals or slight distortion can give a site a gradient or an asymmetry that the structure's symmetry forbids. Where it makes a site's atoms differ, the largest is given. An NQR line leaves out the hyperfine field of that order, which would split it.", "The remaining notes are on the crystal's structure and ground state.", "A partly filled 5f shell has several states in r²SCAN, and a calculation can end in one that is up to 0.1 eV per atom above the lowest, with another gap and another ranking of the magnetic orders.", "The ground state's moments on uranium are the spins alone, without the orbital moments that spin–orbit coupling brings. The real moments on uranium, and their order, may be quite different, or they may vanish.", "With moments on an open 5f shell, the gap in r²SCAN+rVV10 was typically one to two thirds of HSE06's in our tests, both without spin–orbit coupling, which may narrow them.", "With spin–orbit coupling a gap in r²SCAN+rVV10 is usually too narrow, so it needn't be nearer the real one than the gap without.", "r²SCAN+rVV10 can choose the wrong magnetic order, or give one to a crystal that really has none."], "caution": "The crystal's structure or ground state is in some doubt; see the notes after the results.", "values": {"sites": {"Na1": {"Vzz_1e21_V_per_m2": -0.093, "asymmetry": 0.12, "Vzz_axis": "towards a neighbouring Te", "isotope": "23Na", "quadrupole_coupling_size_MHz": 0.233, "highest_NQR_line_MHz": 0.117}, "Na2": {"Vzz_1e21_V_per_m2": 0.046, "asymmetry": 0.11, "Vzz_axis": "towards a neighbouring Te", "isotope": "23Na", "quadrupole_coupling_size_MHz": 0.115, "highest_NQR_line_MHz": 0.058}, "La": {"Vzz_1e21_V_per_m2": 1.34, "asymmetry": 0.1, "isotope": "139La", "quadrupole_coupling_size_MHz": 6.65, "highest_NQR_line_MHz": 1.42}, "U": {"Vzz_1e21_V_per_m2": null}, "Te1": {"Vzz_1e21_V_per_m2": 0.93, "asymmetry": 0.48}, "Te2": {"Vzz_1e21_V_per_m2": 0.46, "asymmetry": 0.22}, "Te3": {"Vzz_1e21_V_per_m2": -1.32, "asymmetry": 0.76}}}, "structure": {"cell": {"a": 19.87, "b": 4.589, "c": 9.106, "beta": 102.61}, "sites": [["Na", "2a", 0, 0, 0], ["Na", "4i", 0.3326, 0, 0.667], ["La", "4i", 0.3339, 0, 0.1679], ["U", "2c", 0, 0, 0.5], ["Te", "4i", 0.1642, 0, 0.583], ["Te", "4i", 0.1675, 0, 0.0814], ["Te", "4i", 0.5, 0, 0.2567]], "relaxed_in": "r²SCAN+rVV10", "starting_structure": "a calculated one from the Alexandria database"}, "ground_state": {"method": "r²SCAN+rVV10", "program": "dft", "energy_above_hull_meV_per_atom": 1, "magnetic_order": "antiferromagnetic"}, "notes_on_the_results": {"notes": ["In 10²¹ V/m², Vzz comes out as +2.52 (asymmetry 0.06) at U. That isn't given as a value, since the f shell may be partly filled, and this calculation can't be relied on for which of its orbitals are filled.", "The remaining notes are on the crystal's structure and ground state.", "The ground state's band edges weren't searched for again with spin–orbit coupling, so its gap with that may be too wide."]}, "run_times": {"this_property": ["r²SCAN+rVV10 single point with electric field gradients, with its SCF unconverged, 2 runs (24 atoms, 48 k-points, spin-polarised): 20 to 45 min each on 16 vCPUs (Intel Xeon).", "r²SCAN+rVV10 single point with electric field gradients (24 atoms, 48 k-points, spin-polarised): 19 min on 32 vCPUs (Intel Xeon).", "Together these used 27 vCPU-hours."]}}